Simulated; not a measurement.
{"fragment": "SiBrI3", "formula": "SiBrI3", "face": "TaSi₂(10-12)", "about": "Part of a network of reactions for the thermal atomic layer deposition of TaSi2 on itself. The slab was cut from the crystal at rev-vdW-DF2's lattice (a = 4.800, c = 6.586 Å), and is 7.6 Å thick, with its lowest 52% of atoms held and Si outermost. In rev-vdW-DF2 it had the lowest surface energy of 24 endings of 6 low-index faces that aren't polar, each in its smallest cell, at chemical potentials midway between those of the film's equilibria with its two neighbouring solids. In rev-vdW-DF2's tests of this slab with Cl, CO and an adatom, a finer k-mesh than the energies' moved an energy of adsorption by up to 0.009 eV (0.6%), a wider cell (where the site was the same) by 0.01 eV (0.7%), and more held layers by 0.06 eV (3.8%), where the percentages are of those energies' mean size.", "method": "Plane-wave PAW DFT. rev-vdW-DF2 made the structures and vibrations, from starts that learned potentials proposed, and r²SCAN+rVV10, optB88-vdW and RPBE are single points on those structures. optB88-vdW is close kin to rev-vdW-DF2, so their agreement shows little, and RPBE has no dispersion, so it binds large fragments too weakly. A star marks what is adsorbed. Each fragment is alone in its cell on a clean face, where a film that grows is crowded and rough. Energies are electronic, with no zero-point energy unless they say so. The slab is Ta27Si60, with its lowest 45 atoms held, in a cell of 1.53 nm² by 27.5 Å, with a dipole correction. Its k-mesh is 2×2 shifted for structures and 3×3 shifted for energies, which are extrapolated from a Gaussian smearing of 0.2 eV. Each energy had a search for lower electronic states. rev-vdW-DF2's also tested for a magnet, and the other methods have spin only where it found one. Free molecules and solids were relaxed in rev-vdW-DF2 too, in cells and meshes of their own, and each method has one cutoff for them and the slab. Atoms count as bonded within 1.22 times the sum of their covalent radii plus 0.1 Å, and hollows of different stacking aren't told apart. Wavenumbers are with the slab held still, so by the reduced mass the stretch of a bond to one of its atoms is too low, by up to about half where that atom is much the lighter.", "search": "The learned potential PET-MAD relaxed 112 starts, which were made by bringing the free molecule down onto the face, so a form that lies behind a barrier isn't among them. It then tried 96 changes to the lowest. Another learned potential relaxed 144 more starts. DFT relaxed 5 of the proposed structures.", "known_errors": ["Against 9 binding energies of H, O and small molecules on Ru, Rh and Ir, derived from measurements, the mean absolute error was 0.33 eV (29% of the mean size) in rev-vdW-DF2, 0.49 (43%) in r²SCAN+rVV10, 0.33 (29%) in optB88-vdW and 0.29 (25%) in RPBE. In rev-vdW-DF2, all of them were too strong. RPBE's error is mostly that of NH₃ and two alkanes, which it binds too weakly or not at all. In rev-vdW-DF2, 7 differences between them of over 0.2 eV (0.61 on average) were 25% off, and 100% had the right sign. So rev-vdW-DF2 missed our pass mark (0.2 eV and 25%, with differences under 50% off and 85% right in sign). Trends between faces are barely tested. No measured case had a halogen, a precursor or a large ligand, or was on Mo or a compound.", "A random 75 early fragments were searched again, about three times as hard and from another seed. In rev-vdW-DF2 that found a state over 0.1 eV lower (3% of a mean formation energy) in 6 of them, by at most 0.8 eV. The larger ones among them had had about 50 to 65 starts on PET-MAD, where later ones have 112."], "first_starts_that_became_something_else_on_PET-MAD": {"SiBrI2* + I*": 2}, "adsorption_energy_eV": {"reaction": "SiBrI3(g) → SiBrI3*", "rev-vdW-DF2": -0.77, "r²SCAN+rVV10": -0.72, "optB88-vdW": -0.82, "RPBE": 0.42, "range": "1.24 eV, 182% of their mean size (0.10 eV without RPBE)", "signs": "differ, but only by RPBE's"}, "formation_energy_eV": {"reaction": "HBr(g) + SiH4(g) + 3 HI(g) → SiBrI3* + 4 H2(g)", "rev-vdW-DF2": -3.5, "r²SCAN+rVV10": -3.56, "optB88-vdW": -3.64, "RPBE": -1.97, "range": "1.67 eV, 53% of their mean size (0.14 eV without RPBE)", "signs": "agree"}, "desorption": {"about": "Whole, by detailed balance with an ideal gas, assuming that every collision sticks with no barrier, on 15 sites a nm². It may react sooner. The adsorbate's atoms vibrate harmonically on a rigid slab, with imaginary modes and those under 50 cm⁻¹ raised to that, which understates the entropy of what is loosely bound.", "°C": [200, 300, 400], "rev-vdW-DF2_zero_point_change_on_adsorbing_eV": 0.01, "free_energy_of_adsorption_at_10_Pa_eV": {"rev-vdW-DF2": [0.59, 0.86, 1.13], "r²SCAN+rVV10": [0.64, 0.91, 1.18], "optB88-vdW": [0.54, 0.81, 1.07]}, "log10_rate_constant_per_s": {"rev-vdW-DF2": [9.9, 11.1, 11.9], "r²SCAN+rVV10": [10.4, 11.5, 12.3], "optB88-vdW": [9.3, 10.6, 11.5], "range": [1.1, 0.9, 0.8]}, "unbound_at_this_structure_or_too_weakly_bound_for_a_rate_in": ["RPBE"]}, "in_rev-vdW-DF2": {"bonded": "I to 1 Si and 1 Ta", "bonds_to_the_slab_Å": {"I3–Ta(s)": [3.03], "I3–Si(s)": [3.1]}, "own_bonds_Å": {"Br1–Si2": 2.23, "Si2–I3": 2.57, "Si2–I4": 2.48, "Si2–I5": 2.48}, "bader_charge_e": -0.07, "bader_charges_e": {"Br1": -0.61, "Si2": 1.52, "I3": -0.29, "I4": -0.37, "I5": -0.33}, "work_function_eV": {"clean": 4.94, "with_it": 4.58}, "d_band_centre_of_the_bonded_atoms_when_clean_eV": 0.62, "largest_move_of_a_slab_atom_Å": 0.14, "wavenumbers_cm-1": "15 16 23 28 36 44 58 74 79 83 99 135 325 364 431", "poses_and_their_eV_above_it_on_the_structures_mesh": [["I to 1 Si and 1 Ta", 0.0], ["I to 1 Si and 1 Ta", 0.04], ["I to 1 Ta", 0.09], ["I to 1 Si and 1 Ta", 0.11]], "structure_Å": "Br1 0.00 0.00 5.76; Si2 0.23 -0.45 3.59; I3 -0.14 1.73 2.28; I4 2.55 -1.18 3.10; I5 -1.35 -2.13 2.68; Ta(s) -0.30 1.09 -0.68; Si(s) 0.62 3.64 -0.04"}, "doubts": ["Some of these results are doubtful; see the notes after them."], "notes_on_the_results": {"doubts": ["In DFT 1 of its 5 starts didn't stay whole, and the lowest of those became SiBr* + 3 I*, so this minimum may be a high and short-lived one, whose energy is no guide to how strongly the face binds it."]}, "run_times": ["a search for a fragment's poses with the learned potential PET-MAD (92 atoms): 597 s on 16 vCPUs (AMD EPYC).", "relaxations with a learned potential, and not DFT (92 atoms): 19 s on one shared H100.", "rev-vdW-DF2 relaxation of a slab, 6 runs (87 to 92 atoms): 36 to 1,352 s each on 16 vCPUs (AMD EPYC, Intel Xeon).", "rev-vdW-DF2 single point on a slab, with a search for lower electronic states, 3 runs (87 to 92 atoms): 43 to 578 s each on 16 vCPUs (AMD EPYC).", "r²SCAN+rVV10 single point on a slab, with a search for lower electronic states, 2 runs (87 to 92 atoms): 309 to 470 s each on 16 vCPUs (AMD EPYC).", "optB88-vdW single point on a slab, with a search for lower electronic states, 2 runs (87 to 92 atoms): 106 to 163 s each on 16 vCPUs (AMD EPYC, Intel Xeon).", "RPBE single point on a slab, with a search for lower electronic states, 2 runs (87 to 92 atoms): 67 to 91 s each on 16 vCPUs (AMD EPYC).", "rev-vdW-DF2 force constants of an adsorbate by finite differences in the DFT code (92 atoms): 1,185 s on 16 vCPUs (AMD EPYC)."]}